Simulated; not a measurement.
{"material": "amorphous Mg₀.₉Al₀.₁O₀.₆₄N₀.₂₇ on 4H-SiC", "family": "amorphous insulators on GaN and silicon carbide", "design": {"channel": "4H-SiC", "host": "Mg", "guest": "Al", "share": 0.1, "nitrogen": 0.3}, "what": "one periodic stack of partly crystallised Mg₀.₉Al₀.₁O₀.₆₄N₀.₂₇ and 4H-SiC(0001), with two interfaces", "formula": "Al7Mg63C120H24N23O51Si120", "method": "Quenched from the melt with the learned potential PET-MAD, and partly relaxed in r²SCAN with the channel's inner planes held. The barriers use this stack's line-up, HSE06 edges for the channel, and dielectric-dependent PBE0 edges for the vibrating glass. The channel is two mirrored halves, whose backs are capped with hydrogen and face each other across a gap.", "check_against_measurements": {"summary": "Barriers for holes were compared with 18 photoemission values from three groups, mostly of simple oxides on GaN. A change of insulator within one group's values was 0.63 eV off, against 1.03 eV for predicting no change, but among the metal oxides alone it was hardly better than predicting no change. Barriers for electrons failed the same check (1.6 eV off, no better than no change), and oxynitrides, the interface's own dipole and the other properties are unchecked.", "properties": {"barrier for holes": {"bar": "missed, with an error in a change of 0.63 eV, where 0.5 was allowed and predicting no change gives 1.03", "least_change_taken_as_resolved": "0.65 eV"}}, "failed": {"barrier for electrons": "an error in a change of 1.63 eV, against a bar of 0.50 and 1.60 for predicting no change"}}, "known_limit": "Against 12 measured cases on GaN and SiC, ten of this method's conduction edges were within about 0.8 eV, as often high as low. MgO's was about 3 eV too low, and that of an oxide of Al and Ti 1.5 eV too high. So a change in the barrier for electrons between insulators was no better than predicting none.", "caveats": ["By our own rule, a cell is partly crystallised if its cations' strongest Bragg peak is over half a perfect crystal's. Glassy ones have 0.15 to 0.4 of it, and some lie between.", "The hybrid's gaps of these glasses can miss those of real films by about 2 eV either way. Silica's is 9.9 eV against a measured 8.9 (Afanas'ev and Stesmans, 2000), and MgO's barriers on GaN are 2.3 eV for holes and 0.1 for electrons, against a measured 1.2 and 2.8 (Supardan and colleagues, 2019)."], "why_null": "On GaN, this method put the conduction edge about 3 eV too low for MgO, and 1.5 eV too high for an oxide of Al and Ti, so it gives no barrier for electrons for insulators like those.", "quench_ps": 13.8, "partly_crystallised": true, "strongest_bragg_peak_of_the_cations": 0.55, "barriers_ev": {"electrons": null, "holes": 1.913}, "r2scan_gap_at_one_k_point_ev": 0.944, "largest_force_left_ev_angstrom": 0.091, "structure_from_learned_potential": {"lattice_angstrom": [[9.228, 5.328, 0.0], [-9.228, 5.328, 0.0], [0.0, 0.0, 47.4]], "sites_fractional": [["Si", 0.0009, 0.5047, 0.5783], ["Si", 0.1669, 0.8357, 0.5783], ["Si", 0.0034, 0.0075, 0.58], ["Si", 0.1713, 0.3397, 0.582], ["Si", 0.3365, 0.6721, 0.5787], ["Si", 0.3346, 0.1731, 0.5779], ["Si", 0.5054, 0.5096, 0.5781], ["Si", 0.6712, 0.8418, 0.5783], ["Si", 0.5001, 0.0049, 0.5781], ["Si", 0.6669, 0.3396, 0.5781], ["Si", 0.8373, 0.6741, 0.5785], ["Si", 0.8337, 0.1728, 0.578], ["C", 0.1687, 0.67, 0.5652], ["C", 0.3334, 0.0039, 0.5652], ["C", 0.1692, 0.1736, 0.5655], ["C", 0.3362, 0.5052, 0.5659], ["C", 0.5021, 0.8386, 0.5652], ["C", 0.5017, 0.34, 0.565], ["C", 0.6708, 0.674, 0.565], ["C", 0.8357, 0.0065, 0.5651], ["C", 0.6664, 0.1718, 0.565], ["C", 0.8345, 0.505, 0.5652], ["C", 0.0025, 0.8385, 0.5652], ["C", 0.0033, 0.3384, 0.566], ["Si", 0.1669, 0.667, 0.5252], ["Si", 0.3329, 0.0005, 0.5251], ["Si", 0.1668, 0.1682, 0.5257], ["Si", 0.3332, 0.5002, 0.5257], ["Si", 0.5003, 0.8341, 0.5252], ["Si", 0.5, 0.3345, 0.525], ["Si", 0.6674, 0.668, 0.5251], ["Si", 0.834, 0.0012, 0.5253], ["Si", 0.6666, 0.1674, 0.5251], ["Si", 0.8336, 0.5008, 0.5251], ["Si", 0.0004, 0.8344, 0.5254], ["Si", 0.0011, 0.334, 0.5257], ["C", 0.1667, 0.5, 0.5119], ["C", 0.3333, 0.8333, 0.5119], ["C", 0.1667, 1.0, 0.5119], ["C", 0.3333, 0.3333, 0.5119], ["C", 0.5, 0.6667, 0.5119], ["C", 0.5, 0.1667, 0.5119], ["C", 0.6667, 0.5, 0.5119], ["C", 0.8333, 0.8333, 0.5119], ["C", 0.6667, 1.0, 0.5119], ["C", 0.8333, 0.3333, 0.5119], ["C", 0.0, 0.6667, 0.5119], ["C", 0.0, 0.1667, 0.5119], ["Si", 0.1667, 0.5, 0.4719], ["Si", 0.3333, 0.8333, 0.4719], ["Si", 0.1667, 1.0, 0.4719], ["Si", 0.3333, 0.3333, 0.4719], ["Si", 0.5, 0.6667, 0.4719], ["Si", 0.5, 0.1667, 0.4719], ["Si", 0.6667, 0.5, 0.4719], ["Si", 0.8333, 0.8333, 0.4719], ["Si", 0.6667, 1.0, 0.4719], ["Si", 0.8333, 0.3333, 0.4719], ["Si", 0.0, 0.6667, 0.4719], ["Si", 0.0, 0.1667, 0.4719], ["C", 0.1667, 0.6667, 0.4586], ["C", 0.3333, 0.0, 0.4586], ["C", 0.1667, 0.1667, 0.4586], ["C", 0.3333, 0.5, 0.4586], ["C", 0.5, 0.8333, 0.4586], ["C", 0.5, 0.3333, 0.4586], ["C", 0.6667, 0.6667, 0.4586], ["C", 0.8333, 0.0, 0.4586], ["C", 0.6667, 0.1667, 0.4586], ["C", 0.8333, 0.5, 0.4586], ["C", 0.0, 0.8333, 0.4586], ["C", 0.0, 0.3333, 0.4586], ["Si", 0.1667, 0.6667, 0.4188], ["Si", 0.3333, 0.0, 0.4188], ["Si", 0.1667, 0.1667, 0.4188], ["Si", 0.3333, 0.5, 0.4188], ["Si", 0.5, 0.8333, 0.4188], ["Si", 0.5, 0.3333, 0.4188], ["Si", 0.6667, 0.6667, 0.4188], ["Si", 0.8333, 0.0, 0.4188], ["Si", 0.6667, 0.1667, 0.4188], ["Si", 0.8333, 0.5, 0.4188], ["Si", 0.0, 0.8333, 0.4188], ["Si", 0.0, 0.3333, 0.4188], ["C", 1.0, 0.5, 0.4056], ["C", 0.1667, 0.8333, 0.4056], ["C", 0.0, 0.0, 0.4056], ["C", 0.1667, 0.3333, 0.4056], ["C", 0.3333, 0.6667, 0.4056], ["C", 0.3333, 0.1667, 0.4056], ["C", 0.5, 0.5, 0.4056], ["C", 0.6667, 0.8333, 0.4056], ["C", 0.5, 1.0, 0.4056], ["C", 0.6667, 0.3333, 0.4056], ["C", 0.8333, 0.6667, 0.4056], ["C", 0.8333, 0.1667, 0.4056], ["Si", 1.0, 0.5, 0.3657], ["Si", 0.1667, 0.8333, 0.3657], ["Si", 0.0, 0.0, 0.3657], ["Si", 0.1667, 0.3333, 0.3657], ["Si", 0.3333, 0.6667, 0.3657], ["Si", 0.3333, 0.1667, 0.3657], ["Si", 0.5, 0.5, 0.3657], ["Si", 0.6667, 0.8333, 0.3657], ["Si", 0.5, 1.0, 0.3657], ["Si", 0.6667, 0.3333, 0.3657], ["Si", 0.8333, 0.6667, 0.3657], ["Si", 0.8333, 0.1667, 0.3657], ["C", 0.1667, 0.6667, 0.3524], ["C", 0.3333, 0.0, 0.3524], ["C", 0.1667, 0.1667, 0.3524], ["C", 0.3333, 0.5, 0.3524], ["C", 0.5, 0.8333, 0.3524], ["C", 0.5, 0.3333, 0.3524], ["C", 0.6667, 0.6667, 0.3524], ["C", 0.8333, 0.0, 0.3524], ["C", 0.6667, 0.1667, 0.3524], ["C", 0.8333, 0.5, 0.3524], ["C", 0.0, 0.8333, 0.3524], ["C", 0.0, 0.3333, 0.3524], ["H", 0.1667, 0.6667, 0.3298], ["H", 0.3333, 0.0, 0.3298], ["H", 0.1667, 0.1667, 0.3298], ["H", 0.3333, 0.5, 0.3298], ["H", 0.5, 0.8333, 0.3298], ["H", 0.5, 0.3333, 0.3298], ["H", 0.6667, 0.6667, 0.3298], ["H", 0.8333, 0.0, 0.3298], ["H", 0.6667, 0.1667, 0.3298], ["H", 0.8333, 0.5, 0.3298], ["H", 0.0, 0.8333, 0.3298], ["H", 0.0, 0.3333, 0.3298], ["Si", 0.9974, 0.4978, 0.0003], ["Si", 0.1632, 0.83, 0.9988], ["Si", 0.9975, 0.9928, 0.9998], ["Si", 0.1681, 0.3294, 0.0019], ["Si", 0.3328, 0.663, 0.9982], ["Si", 0.3291, 0.1637, 0.0008], ["Si", 0.498, 0.496, 0.9956], ["Si", 0.6653, 0.8312, 0.9988], ["Si", 0.495, 0.9911, 0.9977], ["Si", 0.6621, 0.3273, 0.0005], ["Si", 0.8313, 0.6647, 0.9995], ["Si", 0.8316, 0.1627, 0.0013], ["C", 0.1642, 0.6644, 0.0123], ["C", 0.33, 0.9957, 0.0123], ["C", 0.1638, 0.1618, 0.0142], ["C", 0.3337, 0.4975, 0.013], ["C", 0.4985, 0.8296, 0.0129], ["C", 0.4979, 0.3302, 0.0127], ["C", 0.6645, 0.6637, 0.0118], ["C", 0.832, 0.9971, 0.0134], ["C", 0.6633, 0.1615, 0.0128], ["C", 0.8299, 0.4958, 0.0128], ["C", 0.9987, 0.8279, 0.0135], ["C", 0.999, 0.3318, 0.0132], ["Si", 0.1665, 0.6667, 0.0526], ["Si", 0.3327, 0.9988, 0.0526], ["Si", 0.1664, 0.1658, 0.0535], ["Si", 0.3346, 0.5003, 0.0525], ["Si", 0.4999, 0.8326, 0.0525], ["Si", 0.4996, 0.3334, 0.0527], ["Si", 0.6656, 0.666, 0.0521], ["Si", 0.8327, 0.999, 0.053], ["Si", 0.6654, 0.1651, 0.0529], ["Si", 0.8327, 0.4995, 0.053], ["Si", 1.0, 0.8324, 0.053], ["Si", 0.0, 0.3335, 0.0533], ["C", 0.1667, 0.5, 0.0663], ["C", 0.3333, 0.8333, 0.0663], ["C", 0.1667, 1.0, 0.0663], ["C", 0.3333, 0.3333, 0.0663], ["C", 0.5, 0.6667, 0.0663], ["C", 0.5, 0.1667, 0.0663], ["C", 0.6667, 0.5, 0.0663], ["C", 0.8333, 0.8333, 0.0663], ["C", 0.6667, 1.0, 0.0663], ["C", 0.8333, 0.3333, 0.0663], ["C", 0.0, 0.6667, 0.0663], ["C", 0.0, 0.1667, 0.0663], ["Si", 0.1667, 0.5, 0.1062], ["Si", 0.3333, 0.8333, 0.1062], ["Si", 0.1667, 1.0, 0.1062], ["Si", 0.3333, 0.3333, 0.1062], ["Si", 0.5, 0.6667, 0.1062], ["Si", 0.5, 0.1667, 0.1062], ["Si", 0.6667, 0.5, 0.1062], ["Si", 0.8333, 0.8333, 0.1062], ["Si", 0.6667, 1.0, 0.1062], ["Si", 0.8333, 0.3333, 0.1062], ["Si", 0.0, 0.6667, 0.1062], ["Si", 0.0, 0.1667, 0.1062], ["C", 0.1667, 0.6667, 0.1195], ["C", 0.3333, 0.0, 0.1195], ["C", 0.1667, 0.1667, 0.1195], ["C", 0.3333, 0.5, 0.1195], ["C", 0.5, 0.8333, 0.1195], ["C", 0.5, 0.3333, 0.1195], ["C", 0.6667, 0.6667, 0.1195], ["C", 0.8333, 0.0, 0.1195], ["C", 0.6667, 0.1667, 0.1195], ["C", 0.8333, 0.5, 0.1195], ["C", 0.0, 0.8333, 0.1195], ["C", 0.0, 0.3333, 0.1195], ["Si", 0.1667, 0.6667, 0.1594], ["Si", 0.3333, 0.0, 0.1594], ["Si", 0.1667, 0.1667, 0.1594], ["Si", 0.3333, 0.5, 0.1594], ["Si", 0.5, 0.8333, 0.1594], ["Si", 0.5, 0.3333, 0.1594], ["Si", 0.6667, 0.6667, 0.1594], ["Si", 0.8333, 0.0, 0.1594], ["Si", 0.6667, 0.1667, 0.1594], ["Si", 0.8333, 0.5, 0.1594], ["Si", 0.0, 0.8333, 0.1594], ["Si", 0.0, 0.3333, 0.1594], ["C", 1.0, 0.5, 0.1725], ["C", 0.1667, 0.8333, 0.1725], ["C", 0.0, 0.0, 0.1725], ["C", 0.1667, 0.3333, 0.1725], ["C", 0.3333, 0.6667, 0.1725], ["C", 0.3333, 0.1667, 0.1725], ["C", 0.5, 0.5, 0.1725], ["C", 0.6667, 0.8333, 0.1725], ["C", 0.5, 1.0, 0.1725], ["C", 0.6667, 0.3333, 0.1725], ["C", 0.8333, 0.6667, 0.1725], ["C", 0.8333, 0.1667, 0.1725], ["Si", 1.0, 0.5, 0.2125], ["Si", 0.1667, 0.8333, 0.2125], ["Si", 0.0, 0.0, 0.2125], ["Si", 0.1667, 0.3333, 0.2125], ["Si", 0.3333, 0.6667, 0.2125], ["Si", 0.3333, 0.1667, 0.2125], ["Si", 0.5, 0.5, 0.2125], ["Si", 0.6667, 0.8333, 0.2125], ["Si", 0.5, 1.0, 0.2125], ["Si", 0.6667, 0.3333, 0.2125], ["Si", 0.8333, 0.6667, 0.2125], ["Si", 0.8333, 0.1667, 0.2125], ["C", 0.1667, 0.6667, 0.2258], ["C", 0.3333, 0.0, 0.2258], ["C", 0.1667, 0.1667, 0.2258], ["C", 0.3333, 0.5, 0.2258], ["C", 0.5, 0.8333, 0.2258], ["C", 0.5, 0.3333, 0.2258], ["C", 0.6667, 0.6667, 0.2258], ["C", 0.8333, 0.0, 0.2258], ["C", 0.6667, 0.1667, 0.2258], ["C", 0.8333, 0.5, 0.2258], ["C", 0.0, 0.8333, 0.2258], ["C", 0.0, 0.3333, 0.2258], ["H", 0.1667, 0.6667, 0.2484], ["H", 0.3333, 0.0, 0.2484], ["H", 0.1667, 0.1667, 0.2484], ["H", 0.3333, 0.5, 0.2484], ["H", 0.5, 0.8333, 0.2484], ["H", 0.5, 0.3333, 0.2484], ["H", 0.6667, 0.6667, 0.2484], ["H", 0.8333, 0.0, 0.2484], ["H", 0.6667, 0.1667, 0.2484], ["H", 0.8333, 0.5, 0.2484], ["H", 0.0, 0.8333, 0.2484], ["H", 0.0, 0.3333, 0.2484], ["Al", 0.8486, 0.1286, 0.891], ["Mg", 0.833, 0.8873, 0.8284], ["O", 0.5176, 0.5206, 0.6134], ["Mg", 0.7935, 0.1286, 0.8391], ["O", 0.0301, 0.5842, 0.7357], ["O", 0.1612, 0.6725, 0.9031], ["Mg", 0.6641, 0.0006, 0.7901], ["Mg", 0.6607, 0.0125, 0.636], ["Mg", 0.3661, 0.7062, 0.6859], ["Mg", 0.1346, 0.9017, 0.807], ["O", 0.4795, 0.7879, 0.9], ["Mg", 0.3198, 0.2375, 0.7924], ["O", 0.3205, 0.0226, 0.6601], ["Mg", 0.4834, 0.0057, 0.8955], ["N", 0.4915, 0.2124, 0.7251], ["N", 0.9497, 0.2933, 0.8665], ["O", 0.6707, 0.1874, 0.6591], ["Al", 0.3191, 0.7201, 0.879], ["Mg", 0.1329, 0.6192, 0.8263], ["Al", 0.5036, 0.8756, 0.7464], ["Mg", 0.5309, 0.5246, 0.689], ["Mg", 0.0266, 0.9237, 0.745], ["O", 0.2595, 0.2879, 0.8657], ["N", 0.1788, 0.6798, 0.668], ["Mg", 0.8465, 0.0793, 0.7409], ["Mg", 0.9972, 0.0062, 0.6889], ["N", 0.6616, 0.3825, 0.8512], ["Mg", 0.1845, 0.4005, 0.8399], ["O", 0.7486, 0.3804, 0.7617], ["Mg", 0.5599, 0.2401, 0.8158], ["O", 0.3426, 0.178, 0.6129], ["Mg", 0.1633, 0.7365, 0.7622], ["Mg", 0.9542, 0.4061, 0.7593], ["Al", 0.3308, 0.0484, 0.7388], ["Mg", 0.3498, 0.1721, 0.6887], ["Mg", 0.3609, 0.3548, 0.6326], ["O", 0.8313, 0.4793, 0.9066], ["O", 0.1459, 0.4344, 0.9185], ["N", 0.178, 0.349, 0.6184], ["Mg", 0.6756, 0.2934, 0.892], ["O", 0.1606, 0.8285, 0.9621], ["O", 0.8378, 0.6757, 0.6134], ["N", 0.0202, 0.2566, 0.7554], ["Mg", 0.1282, 0.2902, 0.8924], ["Mg", 0.5113, 0.685, 0.6365], ["N", 0.6562, 0.061, 0.7504], ["Al", 0.1147, 0.7786, 0.8795], ["Mg", 0.8403, 0.8451, 0.6357], ["Mg", 0.4893, 0.3162, 0.9439], ["O", 0.1787, 0.207, 0.695], ["O", 0.8429, 0.6616, 0.965], ["Mg", 0.1751, 0.8548, 0.6831], ["N", 0.6763, 0.5725, 0.7247], ["Al", 0.6676, 0.2245, 0.7379], ["Mg", 0.8073, 0.5929, 0.8734], ["Mg", 0.8306, 0.3545, 0.6361], ["Mg", 0.668, 0.3395, 0.6863], ["O", 0.3401, 0.6787, 0.6136], ["Mg", 0.8415, 0.0033, 0.9465], ["N", 0.3291, 0.6606, 0.963], ["N", 0.3225, 0.6224, 0.8465], ["O", 0.0085, 0.7843, 0.7734], ["N", 0.334, 0.1081, 0.8221], ["N", 0.4916, 0.9875, 0.962], ["N", 0.3067, 0.8839, 0.8693], ["Mg", 0.6752, 0.8625, 0.687], ["Mg", 0.3211, 0.4904, 0.9464], ["Mg", 0.872, 0.413, 0.8389], ["O", 0.516, 0.8472, 0.6599], ["N", 0.9951, 0.9827, 0.9648], ["O", 0.1799, 0.9676, 0.7149], ["O", 0.6747, 0.6941, 0.6641], ["N", 0.0042, 0.0103, 0.6153], ["Mg", 0.1635, 0.225, 0.7363], ["N", 0.5478, 0.7857, 0.7769], ["Mg", 0.6615, 0.1545, 0.9466], ["N", 0.8314, 0.5179, 0.6662], ["O", 0.6635, 0.324, 0.9648], ["Mg", 0.5733, 0.4014, 0.752], ["Mg", 0.4118, 0.2353, 0.8707], ["O", 0.9992, 0.6219, 0.856], ["Mg", 0.9877, 0.1743, 0.6319], ["O", 0.8632, 0.068, 0.8063], ["N", 0.6957, 0.1228, 0.9067], ["O", 0.6728, 0.8461, 0.9641], ["Mg", 0.1645, 0.5245, 0.6352], ["Mg", 0.3381, 0.0139, 0.9456], ["Mg", 0.1795, 0.365, 0.6769], ["O", 0.842, 0.0306, 0.6653], ["Mg", 0.8236, 0.683, 0.6886], ["O", 0.8257, 0.1778, 0.6129], ["O", 0.7051, 0.6915, 0.8492], ["O", 0.3185, 0.1609, 0.9655], ["O", 0.6028, 0.075, 0.8226], ["O", 0.0032, 0.3513, 0.6647], ["Mg", 0.1663, 0.6558, 0.9447], ["Mg", 0.998, 0.6714, 0.6394], ["O", 0.6636, 0.3443, 0.613], ["Mg", 0.1705, 0.9995, 0.6317], ["O", 0.4937, 0.345, 0.6647], ["O", 0.6721, 0.8454, 0.6132], ["Mg", 0.6807, 0.5159, 0.6369], ["O", 0.1615, 0.3176, 0.967], ["Mg", 0.0069, 0.3279, 0.9482], ["N", 0.008, 0.4166, 0.8069], ["Mg", 0.6565, 0.7394, 0.7423], ["Mg", 0.501, 0.1697, 0.6368], ["O", 0.2489, 0.7879, 0.8033], ["O", 0.2254, 0.1092, 0.7602], ["O", 0.8359, 0.1693, 0.9657], ["Mg", 0.3877, 0.9577, 0.8308], ["N", 0.4541, 0.1804, 0.9098], ["O", 0.5151, 0.7749, 0.7168], ["Mg", 0.1447, 0.1502, 0.946], ["O", 0.3656, 0.5284, 0.6699], ["Mg", 0.8177, 0.4943, 0.9468], ["O", 0.99, 0.4923, 0.9642], ["O", 0.9976, 0.5109, 0.6132], ["O", 0.1689, 0.2631, 0.8102], ["Mg", 0.9593, 0.9509, 0.882], ["O", 0.7843, 0.9698, 0.8649], ["O", 0.8057, 0.3025, 0.7115], ["O", 0.52, 0.3937, 0.793], ["Mg", 0.5019, 0.817, 0.9442], ["Al", 0.0141, 0.2502, 0.7938], ["Mg", 0.9913, 0.5133, 0.6917], ["Mg", 0.341, 0.8443, 0.6379], ["N", 0.8562, 0.9123, 0.7224], ["O", 0.9833, 0.7999, 0.8994], ["Mg", 0.0087, 0.4735, 0.8931], ["Mg", 0.5988, 0.7725, 0.8697], ["Mg", 0.173, 0.1318, 0.8384], ["Mg", 0.398, 0.7058, 0.8061], ["Mg", 0.6059, 0.5115, 0.827], ["O", 0.1683, 0.8313, 0.6133], ["O", 0.9978, 0.8485, 0.6655], ["O", 0.0227, 0.9313, 0.8415], ["N", 0.9842, 0.1045, 0.9117], ["Mg", 0.8266, 0.1939, 0.6814], ["N", 0.4922, 0.4843, 0.9604], ["Mg", 0.9847, 0.8206, 0.9433], ["O", 0.3436, 0.8909, 0.7464], ["O", 0.4973, 0.0067, 0.6129], ["Mg", 0.8569, 0.5939, 0.7482]]}, "structure_after_r2scan": {"lattice_angstrom": [[9.228, 5.328, 0.0], [-9.228, 5.328, 0.0], [0.0, 0.0, 47.4]], "sites_fractional": [["Si", 0.0005, 0.5032, 0.5781], ["Si", 0.1668, 0.8339, 0.5781], ["Si", 0.0034, 0.0057, 0.5799], ["Si", 0.1715, 0.3379, 0.5819], ["Si", 0.3364, 0.6707, 0.5784], ["Si", 0.3349, 0.1711, 0.5776], ["Si", 0.5054, 0.5079, 0.578], ["Si", 0.6707, 0.8399, 0.5781], ["Si", 0.5, 0.0031, 0.5779], ["Si", 0.6668, 0.3378, 0.5779], ["Si", 0.8371, 0.6723, 0.5783], ["Si", 0.8332, 0.171, 0.5778], ["C", 0.1685, 0.6685, 0.5652], ["C", 0.3334, 0.0023, 0.5652], ["C", 0.1693, 0.172, 0.5655], ["C", 0.3361, 0.5038, 0.5659], ["C", 0.502, 0.8371, 0.5652], ["C", 0.5016, 0.3385, 0.565], ["C", 0.6706, 0.6725, 0.5651], ["C", 0.8356, 0.0051, 0.5651], ["C", 0.6663, 0.1704, 0.565], ["C", 0.8344, 0.5036, 0.5652], ["C", 0.0024, 0.837, 0.5652], ["C", 0.0031, 0.3369, 0.5661], ["Si", 0.1668, 0.6667, 0.5252], ["Si", 0.3328, 0.0002, 0.5251], ["Si", 0.1668, 0.1679, 0.5257], ["Si", 0.3332, 0.4999, 0.5256], ["Si", 0.5004, 0.8338, 0.5252], ["Si", 0.5, 0.3343, 0.525], ["Si", 0.6674, 0.6678, 0.5251], ["Si", 0.8339, 0.0009, 0.5253], ["Si", 0.6665, 0.1672, 0.525], ["Si", 0.8335, 0.5006, 0.5251], ["Si", 0.0004, 0.8341, 0.5253], ["Si", 0.0011, 0.3337, 0.5257], ["C", 0.1667, 0.5, 0.5119], ["C", 0.3333, 0.8333, 0.5119], ["C", 0.1667, 1.0, 0.5119], ["C", 0.3333, 0.3333, 0.5119], ["C", 0.5, 0.6667, 0.5119], ["C", 0.5, 0.1667, 0.5119], ["C", 0.6667, 0.5, 0.5119], ["C", 0.8333, 0.8333, 0.5119], ["C", 0.6667, 1.0, 0.5119], ["C", 0.8333, 0.3333, 0.5119], ["C", 0.0, 0.6667, 0.5119], ["C", 0.0, 0.1667, 0.5119], ["Si", 0.1667, 0.5, 0.4719], ["Si", 0.3333, 0.8333, 0.4719], ["Si", 0.1667, 1.0, 0.4719], ["Si", 0.3333, 0.3333, 0.4719], ["Si", 0.5, 0.6667, 0.4719], ["Si", 0.5, 0.1667, 0.4719], ["Si", 0.6667, 0.5, 0.4719], ["Si", 0.8333, 0.8333, 0.4719], ["Si", 0.6667, 1.0, 0.4719], ["Si", 0.8333, 0.3333, 0.4719], ["Si", 0.0, 0.6667, 0.4719], ["Si", 0.0, 0.1667, 0.4719], ["C", 0.1667, 0.6667, 0.4586], ["C", 0.3333, 0.0, 0.4586], ["C", 0.1667, 0.1667, 0.4586], ["C", 0.3333, 0.5, 0.4586], ["C", 0.5, 0.8333, 0.4586], ["C", 0.5, 0.3333, 0.4586], ["C", 0.6667, 0.6667, 0.4586], ["C", 0.8333, 0.0, 0.4586], ["C", 0.6667, 0.1667, 0.4586], ["C", 0.8333, 0.5, 0.4586], ["C", 0.0, 0.8333, 0.4586], ["C", 0.0, 0.3333, 0.4586], ["Si", 0.1667, 0.6667, 0.4188], ["Si", 0.3333, 0.0, 0.4188], ["Si", 0.1667, 0.1667, 0.4188], ["Si", 0.3333, 0.5, 0.4188], ["Si", 0.5, 0.8333, 0.4188], ["Si", 0.5, 0.3333, 0.4188], ["Si", 0.6667, 0.6667, 0.4188], ["Si", 0.8333, 0.0, 0.4188], ["Si", 0.6667, 0.1667, 0.4188], ["Si", 0.8333, 0.5, 0.4188], ["Si", 0.0, 0.8333, 0.4188], ["Si", 0.0, 0.3333, 0.4188], ["C", 1.0, 0.5, 0.4056], ["C", 0.1667, 0.8333, 0.4056], ["C", 0.0, 0.0, 0.4056], ["C", 0.1667, 0.3333, 0.4056], ["C", 0.3333, 0.6667, 0.4056], ["C", 0.3333, 0.1667, 0.4056], ["C", 0.5, 0.5, 0.4056], ["C", 0.6667, 0.8333, 0.4056], ["C", 0.5, 1.0, 0.4056], ["C", 0.6667, 0.3333, 0.4056], ["C", 0.8333, 0.6667, 0.4056], ["C", 0.8333, 0.1667, 0.4056], ["Si", 1.0, 0.5, 0.3657], ["Si", 0.1667, 0.8333, 0.3657], ["Si", 0.0, 0.0, 0.3657], ["Si", 0.1667, 0.3333, 0.3657], ["Si", 0.3333, 0.6667, 0.3657], ["Si", 0.3333, 0.1667, 0.3657], ["Si", 0.5, 0.5, 0.3657], ["Si", 0.6667, 0.8333, 0.3657], ["Si", 0.5, 1.0, 0.3657], ["Si", 0.6667, 0.3333, 0.3657], ["Si", 0.8333, 0.6667, 0.3657], ["Si", 0.8333, 0.1667, 0.3657], ["C", 0.1667, 0.6667, 0.3524], ["C", 0.3333, 0.0, 0.3524], ["C", 0.1667, 0.1667, 0.3524], ["C", 0.3333, 0.5, 0.3524], ["C", 0.5, 0.8333, 0.3524], ["C", 0.5, 0.3333, 0.3524], ["C", 0.6667, 0.6667, 0.3524], ["C", 0.8333, 0.0, 0.3524], ["C", 0.6667, 0.1667, 0.3524], ["C", 0.8333, 0.5, 0.3524], ["C", 0.0, 0.8333, 0.3524], ["C", 0.0, 0.3333, 0.3524], ["H", 0.1667, 0.6667, 0.3298], ["H", 0.3333, 0.0, 0.3298], ["H", 0.1667, 0.1667, 0.3298], ["H", 0.3333, 0.5, 0.3298], ["H", 0.5, 0.8333, 0.3298], ["H", 0.5, 0.3333, 0.3298], ["H", 0.6667, 0.6667, 0.3298], ["H", 0.8333, 0.0, 0.3298], ["H", 0.6667, 0.1667, 0.3298], ["H", 0.8333, 0.5, 0.3298], ["H", 0.0, 0.8333, 0.3298], ["H", 0.0, 0.3333, 0.3298], ["Si", 0.9969, 0.4974, 0.0006], ["Si", 0.1625, 0.8295, 0.9992], ["Si", 0.9971, 0.9921, 0.0], ["Si", 0.1676, 0.3284, 0.0021], ["Si", 0.3317, 0.6614, 0.9984], ["Si", 0.3289, 0.1634, 0.001], ["Si", 0.4984, 0.4958, 0.9955], ["Si", 0.6652, 0.8302, 0.999], ["Si", 0.4945, 0.9899, 0.9976], ["Si", 0.6618, 0.3263, 0.0005], ["Si", 0.8308, 0.664, 0.9996], ["Si", 0.8314, 0.162, 0.0013], ["C", 0.164, 0.664, 0.0123], ["C", 0.3301, 0.9955, 0.0122], ["C", 0.1636, 0.1612, 0.0142], ["C", 0.3335, 0.4965, 0.0128], ["C", 0.498, 0.8284, 0.0127], ["C", 0.4979, 0.3299, 0.0125], ["C", 0.6642, 0.6629, 0.0117], ["C", 0.8316, 0.9964, 0.0134], ["C", 0.663, 0.1605, 0.0126], ["C", 0.8293, 0.4951, 0.0127], ["C", 0.9979, 0.8271, 0.0135], ["C", 0.9988, 0.3312, 0.0131], ["Si", 0.1663, 0.6665, 0.0527], ["Si", 0.3327, 0.9987, 0.0527], ["Si", 0.1663, 0.1656, 0.0536], ["Si", 0.3346, 0.5001, 0.0526], ["Si", 0.4998, 0.8325, 0.0525], ["Si", 0.4996, 0.3334, 0.0527], ["Si", 0.6655, 0.6657, 0.0522], ["Si", 0.8327, 0.999, 0.0531], ["Si", 0.6653, 0.1648, 0.0529], ["Si", 0.8325, 0.4994, 0.053], ["Si", 0.9998, 0.8322, 0.0531], ["Si", 0.9999, 0.3334, 0.0534], ["C", 0.1667, 0.5, 0.0663], ["C", 0.3333, 0.8333, 0.0663], ["C", 0.1667, 1.0, 0.0663], ["C", 0.3333, 0.3333, 0.0663], ["C", 0.5, 0.6667, 0.0663], ["C", 0.5, 0.1667, 0.0663], ["C", 0.6667, 0.5, 0.0663], ["C", 0.8333, 0.8333, 0.0663], ["C", 0.6667, 1.0, 0.0663], ["C", 0.8333, 0.3333, 0.0663], ["C", 0.0, 0.6667, 0.0663], ["C", 0.0, 0.1667, 0.0663], ["Si", 0.1667, 0.5, 0.1062], ["Si", 0.3333, 0.8333, 0.1062], ["Si", 0.1667, 1.0, 0.1062], ["Si", 0.3333, 0.3333, 0.1062], ["Si", 0.5, 0.6667, 0.1062], ["Si", 0.5, 0.1667, 0.1062], ["Si", 0.6667, 0.5, 0.1062], ["Si", 0.8333, 0.8333, 0.1062], ["Si", 0.6667, 1.0, 0.1062], ["Si", 0.8333, 0.3333, 0.1062], ["Si", 0.0, 0.6667, 0.1062], ["Si", 0.0, 0.1667, 0.1062], ["C", 0.1667, 0.6667, 0.1195], ["C", 0.3333, 0.0, 0.1195], ["C", 0.1667, 0.1667, 0.1195], ["C", 0.3333, 0.5, 0.1195], ["C", 0.5, 0.8333, 0.1195], ["C", 0.5, 0.3333, 0.1195], ["C", 0.6667, 0.6667, 0.1195], ["C", 0.8333, 0.0, 0.1195], ["C", 0.6667, 0.1667, 0.1195], ["C", 0.8333, 0.5, 0.1195], ["C", 0.0, 0.8333, 0.1195], ["C", 0.0, 0.3333, 0.1195], ["Si", 0.1667, 0.6667, 0.1594], ["Si", 0.3333, 0.0, 0.1594], ["Si", 0.1667, 0.1667, 0.1594], ["Si", 0.3333, 0.5, 0.1594], ["Si", 0.5, 0.8333, 0.1594], ["Si", 0.5, 0.3333, 0.1594], ["Si", 0.6667, 0.6667, 0.1594], ["Si", 0.8333, 0.0, 0.1594], ["Si", 0.6667, 0.1667, 0.1594], ["Si", 0.8333, 0.5, 0.1594], ["Si", 0.0, 0.8333, 0.1594], ["Si", 0.0, 0.3333, 0.1594], ["C", 1.0, 0.5, 0.1725], ["C", 0.1667, 0.8333, 0.1725], ["C", 0.0, 0.0, 0.1725], ["C", 0.1667, 0.3333, 0.1725], ["C", 0.3333, 0.6667, 0.1725], ["C", 0.3333, 0.1667, 0.1725], ["C", 0.5, 0.5, 0.1725], ["C", 0.6667, 0.8333, 0.1725], ["C", 0.5, 1.0, 0.1725], ["C", 0.6667, 0.3333, 0.1725], ["C", 0.8333, 0.6667, 0.1725], ["C", 0.8333, 0.1667, 0.1725], ["Si", 1.0, 0.5, 0.2125], ["Si", 0.1667, 0.8333, 0.2125], ["Si", 0.0, 0.0, 0.2125], ["Si", 0.1667, 0.3333, 0.2125], ["Si", 0.3333, 0.6667, 0.2125], ["Si", 0.3333, 0.1667, 0.2125], ["Si", 0.5, 0.5, 0.2125], ["Si", 0.6667, 0.8333, 0.2125], ["Si", 0.5, 1.0, 0.2125], ["Si", 0.6667, 0.3333, 0.2125], ["Si", 0.8333, 0.6667, 0.2125], ["Si", 0.8333, 0.1667, 0.2125], ["C", 0.1667, 0.6667, 0.2258], ["C", 0.3333, 0.0, 0.2258], ["C", 0.1667, 0.1667, 0.2258], ["C", 0.3333, 0.5, 0.2258], ["C", 0.5, 0.8333, 0.2258], ["C", 0.5, 0.3333, 0.2258], ["C", 0.6667, 0.6667, 0.2258], ["C", 0.8333, 0.0, 0.2258], ["C", 0.6667, 0.1667, 0.2258], ["C", 0.8333, 0.5, 0.2258], ["C", 0.0, 0.8333, 0.2258], ["C", 0.0, 0.3333, 0.2258], ["H", 0.1667, 0.6667, 0.2484], ["H", 0.3333, 0.0, 0.2484], ["H", 0.1667, 0.1667, 0.2484], ["H", 0.3333, 0.5, 0.2484], ["H", 0.5, 0.8333, 0.2484], ["H", 0.5, 0.3333, 0.2484], ["H", 0.6667, 0.6667, 0.2484], ["H", 0.8333, 0.0, 0.2484], ["H", 0.6667, 0.1667, 0.2484], ["H", 0.8333, 0.5, 0.2484], ["H", 0.0, 0.8333, 0.2484], ["H", 0.0, 0.3333, 0.2484], ["Al", 0.845, 0.1208, 0.891], ["Mg", 0.8279, 0.8814, 0.8277], ["O", 0.5171, 0.5176, 0.6135], ["Mg", 0.7916, 0.1229, 0.8392], ["O", 0.0299, 0.5833, 0.7352], ["O", 0.159, 0.6633, 0.9034], ["Mg", 0.6643, 0.9977, 0.79], ["Mg", 0.66, 0.009, 0.6356], ["Mg", 0.3651, 0.7034, 0.6858], ["Mg", 0.1334, 0.8961, 0.8075], ["O", 0.4798, 0.7838, 0.9003], ["Mg", 0.3205, 0.2323, 0.7929], ["O", 0.3201, 0.0189, 0.66], ["Mg", 0.4817, 0.9992, 0.8969], ["N", 0.4913, 0.2083, 0.7253], ["N", 0.9489, 0.286, 0.8663], ["O", 0.67, 0.1835, 0.6591], ["Al", 0.3185, 0.7151, 0.8799], ["Mg", 0.1351, 0.6175, 0.8268], ["Al", 0.5044, 0.8715, 0.7465], ["Mg", 0.5314, 0.5209, 0.6887], ["Mg", 0.0279, 0.9184, 0.745], ["O", 0.2567, 0.2819, 0.8656], ["N", 0.1786, 0.6769, 0.6675], ["Mg", 0.8484, 0.0756, 0.7413], ["Mg", 0.9954, 0.0016, 0.6886], ["N", 0.6667, 0.3774, 0.8506], ["Mg", 0.1887, 0.399, 0.8402], ["O", 0.7484, 0.3757, 0.7615], ["Mg", 0.559, 0.2333, 0.8165], ["O", 0.3432, 0.1751, 0.6128], ["Mg", 0.1621, 0.7323, 0.7624], ["Mg", 0.9531, 0.4009, 0.7573], ["Al", 0.3316, 0.0435, 0.739], ["Mg", 0.3502, 0.1671, 0.6887], ["Mg", 0.3612, 0.3503, 0.6321], ["O", 0.8281, 0.4727, 0.9067], ["O", 0.1422, 0.4228, 0.918], ["N", 0.1786, 0.3465, 0.6186], ["Mg", 0.671, 0.2884, 0.8919], ["O", 0.1593, 0.8282, 0.9624], ["O", 0.8375, 0.6734, 0.6134], ["N", 0.0239, 0.2549, 0.7549], ["Mg", 0.1224, 0.2783, 0.8922], ["Mg", 0.5105, 0.682, 0.6361], ["N", 0.6572, 0.0566, 0.7504], ["Al", 0.1133, 0.7705, 0.8805], ["Mg", 0.8395, 0.8418, 0.6352], ["Mg", 0.4893, 0.3132, 0.9442], ["O", 0.1788, 0.2028, 0.695], ["O", 0.8419, 0.6602, 0.9649], ["Mg", 0.1744, 0.8512, 0.6828], ["N", 0.6757, 0.5686, 0.7246], ["Al", 0.6667, 0.2192, 0.7377], ["Mg", 0.8079, 0.5863, 0.8735], ["Mg", 0.8301, 0.3503, 0.6355], ["Mg", 0.6691, 0.3356, 0.6858], ["O", 0.3397, 0.6758, 0.6136], ["Mg", 0.8406, 0.0012, 0.947], ["N", 0.3256, 0.6567, 0.963], ["N", 0.3262, 0.6226, 0.8466], ["O", 0.0068, 0.7796, 0.7739], ["N", 0.3328, 0.1045, 0.8235], ["N", 0.4904, 0.9848, 0.9616], ["N", 0.3047, 0.8784, 0.8702], ["Mg", 0.6727, 0.8581, 0.6865], ["Mg", 0.3189, 0.4872, 0.9465], ["Mg", 0.8758, 0.4087, 0.8389], ["O", 0.5148, 0.8438, 0.6599], ["N", 0.9951, 0.983, 0.9649], ["O", 0.1813, 0.9625, 0.7152], ["O", 0.6745, 0.6907, 0.6641], ["N", 0.0043, 0.0077, 0.6154], ["Mg", 0.1658, 0.2189, 0.7362], ["N", 0.5506, 0.7825, 0.7769], ["Mg", 0.6624, 0.1519, 0.9468], ["N", 0.831, 0.5138, 0.6658], ["O", 0.6624, 0.3211, 0.9646], ["Mg", 0.5732, 0.3965, 0.7519], ["Mg", 0.4012, 0.2181, 0.8703], ["O", 0.0003, 0.6179, 0.8562], ["Mg", 0.9876, 0.1715, 0.6315], ["O", 0.864, 0.067, 0.8061], ["N", 0.6947, 0.1203, 0.9065], ["O", 0.6723, 0.8438, 0.9642], ["Mg", 0.1641, 0.522, 0.6347], ["Mg", 0.3352, 0.0113, 0.9464], ["Mg", 0.1802, 0.36, 0.6759], ["O", 0.8408, 0.0265, 0.6655], ["Mg", 0.8236, 0.6772, 0.688], ["O", 0.8254, 0.1749, 0.6129], ["O", 0.7028, 0.6843, 0.8489], ["O", 0.319, 0.1609, 0.9655], ["O", 0.6005, 0.0675, 0.8226], ["O", 0.0029, 0.348, 0.6648], ["Mg", 0.1645, 0.6578, 0.9455], ["Mg", 0.9976, 0.669, 0.6386], ["O", 0.6632, 0.3413, 0.6129], ["Mg", 0.1715, 0.9978, 0.6312], ["O", 0.4935, 0.3407, 0.6648], ["O", 0.6716, 0.8428, 0.6132], ["Mg", 0.6808, 0.5128, 0.6363], ["O", 0.1609, 0.3164, 0.967], ["Mg", 0.0081, 0.3304, 0.9493], ["N", 0.0133, 0.418, 0.8065], ["Mg", 0.6591, 0.7375, 0.7419], ["Mg", 0.5011, 0.1667, 0.6362], ["O", 0.2494, 0.7851, 0.8036], ["O", 0.2268, 0.1035, 0.7606], ["O", 0.8369, 0.1685, 0.9656], ["Mg", 0.3863, 0.9521, 0.8317], ["N", 0.4501, 0.1749, 0.9097], ["O", 0.5147, 0.7711, 0.717], ["Mg", 0.1452, 0.1498, 0.9465], ["O", 0.366, 0.5261, 0.6706], ["Mg", 0.8161, 0.4924, 0.9471], ["O", 0.9894, 0.4928, 0.9642], ["O", 0.997, 0.5079, 0.6132], ["O", 0.1707, 0.2623, 0.81], ["Mg", 0.9503, 0.9376, 0.8814], ["O", 0.7778, 0.9609, 0.8642], ["O", 0.8064, 0.2984, 0.7118], ["O", 0.5211, 0.388, 0.793], ["Mg", 0.5002, 0.8121, 0.945], ["Al", 0.0171, 0.2513, 0.7934], ["Mg", 0.9926, 0.5115, 0.6906], ["Mg", 0.3407, 0.8414, 0.6372], ["N", 0.8586, 0.9098, 0.7228], ["O", 0.9802, 0.7918, 0.8993], ["Mg", 0.0051, 0.4636, 0.8939], ["Mg", 0.5916, 0.7629, 0.869], ["Mg", 0.1668, 0.1271, 0.8381], ["Mg", 0.3973, 0.7022, 0.8056], ["Mg", 0.6078, 0.5036, 0.8271], ["O", 0.168, 0.8289, 0.6133], ["O", 0.9964, 0.8441, 0.6657], ["O", 0.0177, 0.9259, 0.8406], ["N", 0.979, 0.0913, 0.9109], ["Mg", 0.8265, 0.1906, 0.6813], ["N", 0.4926, 0.4838, 0.9598], ["Mg", 0.9831, 0.8204, 0.9438], ["O", 0.3447, 0.8869, 0.7472], ["O", 0.4972, 0.0039, 0.6129], ["Mg", 0.8558, 0.5897, 0.7486]]}, "definitions": "The barrier for holes is the channel's valence edge less the insulator's, and that for electrons is the insulator's conduction edge less the channel's. By our own rule, the glass's valence edge passes over one filled level for every 20 anions, which in oxides usually puts it 0.2 to 0.7 eV under the highest, and with nitrogen can put it further. Its conduction edge passes over up to as many empty levels that are spread over fewer than ten atoms.", "run_times": ["r²SCAN and HSE06 on the channel's crystal (8 atoms): 8 s on 16 vCPUs (Intel Xeon).", "melt, quench and vibrations of the glass with PET-MAD, 6 runs (134 atoms): 2,423 to 3,754 s each on 4 vCPUs (AMD EPYC).", "r²SCAN relaxation of the glass in the DFT code, 6 runs (134 atoms): 87 to 410 s each on 16 vCPUs (AMD EPYC, Intel Xeon).", "levels of the glass in the DFT code, once with HSE06 and twice with dielectric-dependent PBE0, 6 runs (134 atoms): 438 to 1,055 s each on 16 vCPUs (Intel Xeon).", "melt and quench of the insulator on the channel with PET-MAD, 10 runs (312 atoms): 592 to 1,809 s each on 16 vCPUs (AMD EPYC, Intel Xeon).", "r²SCAN relaxation of the stack in the DFT code, 10 runs (408 atoms): 209 to 446 s each on 16 vCPUs (AMD EPYC, Intel Xeon)."]}